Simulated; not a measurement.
{"material": "β-Al₀.₇₅In₀.₅Ga₀.₇₅O₃/β-Al₀.₂₅Ga₁.₇₅O₃ on β-Al₀.₇₅In₀.₅Ga₀.₇₅O₃(001)", "family": "junctions of β-Ga₂O₃'s alloys", "design": {"substrate": "beta-Al0.75In0.5Ga0.75O3", "face": "001", "first": "beta-Al0.75In0.5Ga0.75O3", "second": "beta-Al0.25Ga1.75O3"}, "junction": "β-Al₀.₇₅In₀.₅Ga₀.₇₅O₃/β-Al₀.₂₅Ga₁.₇₅O₃ on β-Al₀.₇₅In₀.₅Ga₀.₇₅O₃(001)", "structure": "β-gallia", "substrate": "β-Al₀.₇₅In₀.₅Ga₀.₇₅O₃", "face": "(001)", "method": {"program": "dft", "version": "0.2.0 for most permittivities and relaxations of superlattices", "settings": "PAW at 520 eV. Each layer is relaxed in r²SCAN as a strained bulk crystal. Its band edges are those of a dielectric-dependent hybrid, which is PBE0 with its share of exact exchange set once to the inverse of the layer's electronic permittivity in r²SCAN. r²SCAN adds the shifts from a finer k-mesh and from spin–orbit coupling. The potentials at the atoms of an r²SCAN superlattice line up the two layers, whose middles are held while the interfaces relax, and the barriers are the mean of its two interfaces'."}, "check_against_measurements": {"summary": "The barrier for electrons was compared with 10 measured junctions of β-(Al,Ga)₂O₃ on β-Ga₂O₃ (Bhuiyan et al., 2020, 2021 and 2023; Wakabayashi et al., 2018), each a valence offset from photoemission plus measured gaps, with up to 52% Al, which was rounded to eighths. Its mean error was 0.07 eV in a value and 0.12 eV in a change between two junctions, but nine of the ten come from one laboratory and are uncertain by 0.15 to 0.2 eV, and four are on (100), which isn't offered here since its calculated value depends by up to 0.2 eV on where the alloy's cell is cut. The barrier for holes, on which the type of alignment rests, failed its check, and the face's effect, alloys with In or more Al, other substrates and the gaps are unchecked.", "properties": {"barrier for electrons": {"bar": "met", "least_change_taken_as_resolved": "0.2 eV"}}, "failed": {"barrier for holes": "an error in a change of 0.133 eV, against a bar of 0.06 and 0.125 for predicting no change"}}, "warnings": "An alloy is one small ordered cell, the interfaces are undoped, and the atoms don't vibrate. Whether a layer could be grown, or would relax its strain, separate or take another structure, is untested.", "definitions": "The barrier for electrons is the second layer's conduction edge less the first's, and that for holes is the first's valence edge less the second's. Of the four methods, the last is the result, and the only one that the check against measurements speaks of. The substrate only sets the lattice in the plane. Strain is positive under tension, against a lattice that in an alloy is interpolated linearly between calculated ones.", "barriers_from_the_first_layer_into_the_second_eV": {"r²SCAN": {"electrons": 0.0, "holes": 0.071}, "HSE06": {"electrons": 0.061, "holes": 0.077}, "dielectric-dependent hybrid": {"electrons": 0.021, "holes": -0.008}, "that hybrid with spin–orbit coupling": {"electrons": 0.02, "holes": -0.008}}, "calculated_alignment": "between straddling and staggered, as one barrier is under 0.1 eV", "layers": [{"material": "β-Al₀.₇₅In₀.₅Ga₀.₇₅O₃", "is_an_ordered_model_of_an_alloy": true, "strains_along_the_cell_vectors_in_the_plane_percent": [0.0, 0.0], "principal_strains_in_the_plane_percent": [-0.0, 0.0], "strain_along_the_growth_percent": 0.46, "mean_bonds_A": {"In–O": 2.142, "Al–O": 1.978, "Al–O in tetrahedra": 1.803, "Ga–O in tetrahedra": 1.842}, "electronic_permittivity_r2scan": 3.53, "share_of_exact_exchange": 0.283, "orbitals_of_the_edges_r2scan": {"valence": {"O 2p": 0.97, "Al 3p": 0.011, "Ga 4p": 0.005}, "conduction": {"O 2s": 0.272, "O 2p": 0.106, "In 5s": 0.237, "In 5p": 0.015, "Al 3s": 0.092, "Al 3p": 0.006, "Ga 4s": 0.267, "Ga 4p": 0.005}}, "gap_eV": {"r²SCAN": 2.828, "HSE06": 3.894, "dielectric-dependent hybrid": 4.94, "that hybrid with spin–orbit coupling": 4.942}, "structure_before_relaxing_A": {"symbols": ["O", "O", "O", "O", "O", "O", "O", "O", "O", "O", "O", "O", "In", "Al", "In", "Al", "Al", "Ga", "Ga", "Ga"], "cell": [[12.45, 0.0, 0.0], [0.0, 3.084, 0.0], [-1.307134, 0.0, 5.694914]], "positions": [[1.910465, 0.0, 0.626441], [8.135465, 1.542, 0.626441], [5.839267, 0.0, 1.463593], [12.064267, 1.542, 1.463593], [9.724932, 0.0, 2.488678], [3.499932, 1.542, 2.488678], [1.417933, 0.0, 3.206237], [7.642933, 1.542, 3.206237], [5.303599, 0.0, 4.231321], [-0.921401, 1.542, 4.231321], [9.232401, 0.0, 5.068474], [3.007401, 1.542, 5.068474], [7.80656, 0.0, 1.788203], [1.58156, 1.542, 1.788203], [3.336306, 0.0, 3.906711], [9.561306, 1.542, 3.906711], [11.061537, 0.0, 1.167457], [4.836537, 1.542, 1.167457], [0.081328, 0.0, 4.527457], [6.306328, 1.542, 4.527457]]}, "structure_after_relaxing_A": {"symbols": ["O", "O", "O", "O", "O", "O", "O", "O", "O", "O", "O", "O", "In", "Al", "In", "Al", "Al", "Ga", "Ga", "Ga"], "cell": [[12.45, 0.0, 0.0], [0.0, 3.084, 0.0], [-1.297388, 0.0, 5.721141]], "positions": [[1.708773, -0.0, 0.618078], [8.243348, 1.542, 0.564816], [5.731296, -0.0, 1.460956], [12.016004, 1.542, 1.434242], [9.932262, 0.0, 2.58618], [3.316132, 1.542, 2.294601], [1.245405, -0.0, 3.086074], [7.85273, 1.542, 3.432049], [5.43486, 0.0, 4.239164], [-0.924081, 1.542, 4.265375], [9.452108, 0.0, 5.168558], [2.894796, 1.542, 5.146222], [7.867238, 0.0, 1.896537], [1.406737, 1.542, 1.709791], [3.311372, -0.0, 3.81626], [9.711632, 1.542, 4.042656], [11.134221, -0.0, 1.209223], [4.762191, 1.542, 1.135268], [0.034375, 0.0, 4.528259], [6.394723, 1.542, 4.577097]]}}, {"material": "β-Al₀.₂₅Ga₁.₇₅O₃", "is_an_ordered_model_of_an_alloy": true, "strains_along_the_cell_vectors_in_the_plane_percent": [2.07, 2.02], "principal_strains_in_the_plane_percent": [2.02, 2.07], "strain_along_the_growth_percent": -1.17, "mean_bonds_A": {"Al–O": 1.965, "Ga–O": 2.014, "Ga–O in tetrahedra": 1.856}, "electronic_permittivity_r2scan": 3.71, "share_of_exact_exchange": 0.27, "orbitals_of_the_edges_r2scan": {"valence": {"O 2p": 0.986, "Ga 3d": 0.01}, "conduction": {"O 2s": 0.308, "O 2p": 0.027, "Al 3s": 0.042, "Ga 4s": 0.615, "Ga 4p": 0.008}}, "gap_eV": {"r²SCAN": 2.899, "HSE06": 4.032, "dielectric-dependent hybrid": 4.953, "that hybrid with spin–orbit coupling": 4.954}, "structure_before_relaxing_A": {"symbols": ["O", "O", "O", "O", "O", "O", "O", "O", "O", "O", "O", "O", "Al", "Ga", "Ga", "Ga", "Ga", "Ga", "Ga", "Ga"], "cell": [[12.45, 0.0, 0.0], [0.0, 3.084, 0.0], [-1.367156, 0.0, 5.549335]], "positions": [[1.903863, 0.0, 0.610427], [8.128863, 1.542, 0.610427], [5.823841, 0.0, 1.426179], [12.048841, 1.542, 1.426179], [9.698703, 0.0, 2.42506], [3.473703, 1.542, 2.42506], [1.384141, 0.0, 3.124276], [7.609141, 1.542, 3.124276], [5.259003, 0.0, 4.123156], [-0.965997, 1.542, 4.123156], [9.178981, 0.0, 4.938909], [2.953981, 1.542, 4.938909], [7.787713, 0.0, 1.742491], [1.562713, 1.542, 1.742491], [3.295131, 0.0, 3.806844], [9.520131, 1.542, 3.806844], [11.049233, 0.0, 1.137614], [4.824233, 1.542, 1.137614], [0.033611, 0.0, 4.411722], [6.258611, 1.542, 4.411722]]}, "structure_after_relaxing_A": {"symbols": ["O", "O", "O", "O", "O", "O", "O", "O", "O", "O", "O", "O", "Al", "Ga", "Ga", "Ga", "Ga", "Ga", "Ga", "Ga"], "cell": [[12.45, 0.0, 0.0], [0.0, 3.084, 0.0], [-1.411889, 0.0, 5.551357]], "positions": [[1.836562, -0.0, 0.593101], [8.038378, 1.542, 0.6504], [5.893737, -0.0, 1.456617], [12.032791, 1.542, 1.432425], [9.60494, -0.0, 2.368177], [3.462334, 1.542, 2.409056], [1.37781, -0.0, 3.144957], [7.584348, 1.542, 3.108207], [5.235697, -0.0, 4.122697], [-1.032598, 1.542, 4.094659], [9.162126, -0.0, 4.935399], [2.989848, 1.542, 4.971765], [7.757379, -0.0, 1.742883], [1.537894, 1.542, 1.737351], [3.301237, -0.0, 3.824443], [9.477957, 1.542, 3.790392], [11.042912, -0.0, 1.158506], [4.895385, 1.542, 1.190211], [-0.041083, -0.0, 4.372304], [6.223458, 1.542, 4.410013]]}}], "superlattice": {"thicknesses_A": {"β-Al₀.₂₅Ga₁.₇₅O₃": 13.9, "β-Al₀.₇₅In₀.₅Ga₀.₇₅O₃": 14.3}, "atoms_held": [1, 4, 7, 10, 13, 16, 19, 21, 23, 25, 26, 28, 31, 34, 37, 39, 41, 44, 46, 48, 51, 53, 54, 56, 58, 60, 63, 66, 69, 72, 75, 78, 80, 82, 85, 88, 91, 93, 95, 98], "structure_before_relaxing_A": {"symbols": ["O", "O", "O", "O", "O", "O", "O", "O", "O", "O", "O", "O", "O", "O", "O", "O", "O", "O", "O", "O", "O", "O", "O", "O", "O", "O", "O", "O", "O", "O", "Al", "Al", "Al", "Ga", "Ga", "Ga", "Ga", "Ga", "Ga", "Ga", "Ga", "Ga", "Ga", "Ga", "Ga", "Ga", "Ga", "Ga", "Ga", "Ga", "O", "O", "O", "O", "O", "O", "O", "O", "O", "O", "O", "O", "O", "O", "O", "O", "O", "O", "O", "O", "O", "O", "O", "O", "O", "O", "O", "O", "O", "O", "In", "In", "Al", "Al", "In", "In", "In", "Al", "Al", "Al", "Al", "Al", "Ga", "Ga", "Ga", "Ga", "Ga", "Ga", "Ga", "Ga"], "cell": [[12.45, 0.0, 0.0], [0.0, 3.084, 0.0], [5.676807, 0.0, 28.181245]], "positions": [[1.836562, 0.0, 0.593101], [12.874673, 0.0, 6.144458], [11.462784, 0.0, 11.695815], [8.038378, 1.542, 0.6504], [6.626489, 1.542, 6.201757], [5.2146, 1.542, 11.753114], [5.893737, 0.0, 1.456617], [4.481848, 0.0, 7.007974], [3.069959, 0.0, 12.559331], [12.032791, 1.542, 1.432425], [10.620902, 1.542, 6.983782], [9.209013, 1.542, 12.535139], [9.60494, 0.0, 2.368177], [8.193051, 0.0, 7.919534], [6.781162, 0.0, 13.470891], [3.462334, 1.542, 2.409056], [2.050445, 1.542, 7.960413], [13.088556, 1.542, 13.51177], [1.37781, 0.0, 3.144957], [12.415921, 0.0, 8.696314], [7.584348, 1.542, 3.108207], [6.172459, 1.542, 8.659564], [5.235697, 0.0, 4.122697], [3.823808, 0.0, 9.674054], [11.417402, 1.542, 4.094659], [10.005513, 1.542, 9.646016], [9.162126, 0.0, 4.935399], [7.750237, 0.0, 10.486756], [2.989848, 1.542, 4.971765], [14.027959, 1.542, 10.523122], [7.757379, 0.0, 1.742883], [6.34549, 0.0, 7.29424], [4.933601, 0.0, 12.845597], [1.537894, 1.542, 1.737351], [12.576005, 1.542, 7.288708], [11.164116, 1.542, 12.840065], [3.301237, 0.0, 3.824443], [1.889348, 0.0, 9.3758], [9.477957, 1.542, 3.790392], [8.066068, 1.542, 9.341749], [11.042912, 0.0, 1.158506], [9.631023, 0.0, 6.709863], [8.219134, 0.0, 12.26122], [4.895385, 1.542, 1.190211], [3.483496, 1.542, 6.741568], [14.521607, 1.542, 12.292925], [12.408917, 0.0, 4.372304], [10.997028, 0.0, 9.923661], [6.223458, 1.542, 4.410013], [4.811569, 1.542, 9.96137], [9.980356, 0.0, 17.357041], [8.682968, 0.0, 23.078182], [4.064931, 1.542, 17.303779], [15.217543, 1.542, 23.02492], [14.002879, 0.0, 18.199919], [12.705491, 0.0, 23.92106], [7.837587, 1.542, 18.173205], [6.540199, 1.542, 23.894346], [5.753845, 0.0, 19.325143], [16.906457, 0.0, 25.046284], [11.587715, 1.542, 19.033564], [10.290327, 1.542, 24.754705], [10.814376, 0.0, 14.103896], [9.516988, 0.0, 19.825037], [8.2196, 0.0, 25.546178], [4.971701, 1.542, 14.449871], [16.124313, 1.542, 20.171012], [14.826925, 1.542, 25.892153], [15.003831, 0.0, 15.256986], [13.706443, 0.0, 20.978127], [12.409055, 0.0, 26.699268], [8.64489, 1.542, 15.283197], [7.347502, 1.542, 21.004338], [6.050114, 1.542, 26.725479], [6.571079, 0.0, 16.18638], [5.273691, 0.0, 21.907521], [16.426303, 0.0, 27.628662], [12.463767, 1.542, 16.164044], [11.166379, 1.542, 21.885185], [9.868991, 1.542, 27.606326], [16.138821, 0.0, 18.6355], [14.841433, 0.0, 24.356641], [9.67832, 1.542, 18.448754], [8.380932, 1.542, 24.169895], [12.880343, 0.0, 14.834082], [11.582955, 0.0, 20.555223], [10.285567, 0.0, 26.276364], [6.830603, 1.542, 15.060478], [5.533215, 1.542, 20.781619], [16.685827, 1.542, 26.50276], [6.955804, 0.0, 17.948186], [5.658416, 0.0, 23.669327], [13.033774, 1.542, 17.874231], [11.736386, 1.542, 23.595372], [9.603346, 0.0, 15.546081], [8.305958, 0.0, 21.267222], [7.00857, 0.0, 26.988363], [3.513694, 1.542, 15.594919], [14.666306, 1.542, 21.31606], [13.368918, 1.542, 27.037201]]}, "structure_after_relaxing_A": {"symbols": ["O", "O", "O", "O", "O", "O", "O", "O", "O", "O", "O", "O", "O", "O", "O", "O", "O", "O", "O", "O", "O", "O", "O", "O", "O", "O", "O", "O", "O", "O", "Al", "Al", "Al", "Ga", "Ga", "Ga", "Ga", "Ga", "Ga", "Ga", "Ga", "Ga", "Ga", "Ga", "Ga", "Ga", "Ga", "Ga", "Ga", "Ga", "O", "O", "O", "O", "O", "O", "O", "O", "O", "O", "O", "O", "O", "O", "O", "O", "O", "O", "O", "O", "O", "O", "O", "O", "O", "O", "O", "O", "O", "O", "In", "In", "Al", "Al", "In", "In", "In", "Al", "Al", "Al", "Al", "Al", "Ga", "Ga", "Ga", "Ga", "Ga", "Ga", "Ga", "Ga"], "cell": [[12.45, 0.0, 0.0], [0.0, 3.084, 0.0], [5.676807, 0.0, 28.181245]], "positions": [[1.811262, 0.0, 0.553736], [12.874673, 0.0, 6.144458], [11.428105, 0.0, 11.682544], [8.072108, 1.542, 0.69533], [6.626489, 1.542, 6.201757], [5.267992, 1.542, 11.788588], [5.918073, 0.0, 1.445615], [4.481848, 0.0, 7.007974], [3.153422, 0.0, 12.627953], [12.021212, 1.542, 1.438403], [10.620902, 1.542, 6.983782], [9.160899, 1.542, 12.498386], [9.621526, 0.0, 2.368802], [8.193051, 0.0, 7.919534], [6.839743, 0.0, 13.589129], [3.453055, 1.542, 2.416245], [2.050445, 1.542, 7.960413], [13.114374, 1.542, 13.380752], [1.372665, 0.0, 3.132753], [12.415921, 0.0, 8.696314], [7.592048, 1.542, 3.121383], [6.172459, 1.542, 8.659564], [5.235738, 0.0, 4.108818], [3.823808, 0.0, 9.674054], [11.420873, 1.542, 4.107548], [10.005513, 1.542, 9.646016], [9.162126, 0.0, 4.935399], [7.730358, 0.0, 10.488234], [2.989848, 1.542, 4.971765], [14.069249, 1.542, 10.525833], [7.774349, 0.0, 1.784616], [6.34549, 0.0, 7.29424], [5.045252, 0.0, 12.916685], [1.526228, 1.542, 1.703687], [12.576005, 1.542, 7.288708], [11.073913, 1.542, 12.802974], [3.284521, 0.0, 3.82228], [1.889348, 0.0, 9.3758], [9.498618, 1.542, 3.79285], [8.066068, 1.542, 9.341749], [11.044333, 0.0, 1.116366], [9.631023, 0.0, 6.709863], [8.177118, 0.0, 12.279809], [4.899839, 1.542, 1.230154], [3.483496, 1.542, 6.741568], [14.620099, 1.542, 12.269387], [12.408917, 0.0, 4.372304], [10.987966, 0.0, 9.912654], [6.223458, 1.542, 4.410013], [4.827385, 1.542, 9.985701], [9.952186, 0.0, 17.346828], [8.682968, 0.0, 23.078182], [4.117198, 1.542, 17.305898], [15.217543, 1.542, 23.02492], [14.002879, 0.0, 18.199919], [12.697641, 0.0, 23.895686], [7.837587, 1.542, 18.173205], [6.545424, 1.542, 23.913541], [5.753845, 0.0, 19.325143], [16.893745, 0.0, 25.0168], [11.587715, 1.542, 19.033564], [10.302791, 1.542, 24.783014], [10.878658, 0.0, 14.193122], [9.516988, 0.0, 19.825037], [8.242678, 0.0, 25.559386], [4.932654, 1.542, 14.298765], [16.124313, 1.542, 20.171012], [14.803612, 1.542, 25.875273], [15.049886, 0.0, 15.351113], [13.706443, 0.0, 20.978127], [12.459616, 0.0, 26.682886], [8.580336, 1.542, 15.227355], [7.347502, 1.542, 21.004338], [6.024174, 1.542, 26.728576], [6.516073, 0.0, 16.174189], [5.273691, 0.0, 21.907521], [16.351347, 0.0, 27.499407], [12.457132, 1.542, 16.186662], [11.166379, 1.542, 21.885185], [9.978514, 1.542, 27.688597], [16.138821, 0.0, 18.6355], [14.796933, 0.0, 24.348571], [9.67832, 1.542, 18.448754], [8.404787, 1.542, 24.177747], [12.967551, 0.0, 14.89117], [11.582955, 0.0, 20.555223], [10.316834, 0.0, 26.334849], [6.731147, 1.542, 15.034991], [5.533215, 1.542, 20.781619], [16.668019, 1.542, 26.401351], [6.941693, 0.0, 17.942391], [5.658416, 0.0, 23.669327], [13.041114, 1.542, 17.883134], [11.736386, 1.542, 23.595372], [9.559923, 0.0, 15.545003], [8.305958, 0.0, 21.267222], [6.998409, 0.0, 26.953732], [3.584792, 1.542, 15.574811], [14.666306, 1.542, 21.31606], [13.388969, 1.542, 27.101043]]}}, "run_times": ["r²SCAN relaxation of a strained layer in the DFT code, 2 runs (20 atoms): 32 to 83 s each on 16 vCPUs (AMD EPYC).", "r²SCAN bands and permittivity of a strained layer in the DFT code, 2 runs (20 atoms): 125 to 159 s each on 16 vCPUs (AMD EPYC, Intel Xeon).", "r²SCAN, HSE06, dielectric-dependent hybrid and spin–orbit levels of a strained layer in the DFT code, 2 runs (20 atoms): 117 to 134 s each on 16 vCPUs (Intel Xeon).", "r²SCAN relaxation of the superlattice (100 atoms): 111 s on 16 vCPUs (AMD EPYC)."]}